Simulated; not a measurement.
{"formula": "C5H5NICl", "space_group": "P-1", "property": "effective masses", "method": {"name": "r²SCAN+rVV10 without spin–orbit coupling or phonons, as the bare bands' conductivity masses, averaged over each edge's carriers at 300 K", "program": "The DFT code and BoltzTraP2 26.3.1"}, "notes": ["A carrier's mass is the harmonic mean over directions.", "The distance to the next band is the least at one k-point, among the states within 0.1 eV of the edge.", "A density-of-states mass gives the effective density of states at 300 K, and can lie under the conductivity mass where a band isn't parabolic.", "Spin–orbit coupling on its heavy atoms can change the masses markedly.", "Coordinates of k are in the reciprocal axes of the conventional cell.", "The remaining notes are on the crystal's structure and ground state.", "With spin–orbit coupling a gap in r²SCAN+rVV10 is usually too narrow, so it needn't be nearer the real one than the gap without."], "caution": "Some of these results are doubtful; see the notes after them.", "structure": {"cell": {"a": 4.967, "b": 8.098, "c": 9.092, "alpha": 82.97, "beta": 75.41, "gamma": 88.39}, "sites": [["C", "2i", 0.0141, 0.1457, 0.2145], ["C", "2i", 0.0115, 0.4676, 0.285], ["C", "2i", 0.1371, 0.5708, 0.8169], ["C", "2i", 0.1315, 0.7327, 0.8539], ["C", "2i", 0.157, 0.3439, 0.3497], ["H", "2i", 0.0269, 0.0169, 0.1932], ["H", "2i", 0.0161, 0.5935, 0.3127], ["H", "2i", 0.2558, 0.475, 0.8666], ["H", "2i", 0.2619, 0.0944, 0.3596], ["H", "2i", 0.2791, 0.3617, 0.43], ["N", "2i", 0.1512, 0.1889, 0.3132], ["I", "2i", 0.4833, 0.8126, 0.3435], ["Cl", "2i", 0.2948, 0.7817, 0.9891]], "relaxed_in": "r²SCAN+rVV10", "starting_structure": "a measured one from the Crystallography Open Database"}, "values": {"electron_mass_mₑ": 2.6, "electron_masses_by_direction_mₑ": {"at 5° from a": 1.4, "at 18° from the normal to the ab plane": 3.0, "at 18° from b": 12}, "electron_density_of_states_mass_mₑ": 4.5, "effective_density_of_conduction_states_at_300_K_per_cm3": 2.4e+20, "conduction_bottom_at": "Γ", "distance_to_the_next_conduction_band_eV": 0.14, "hole_mass_mₑ": 7.1, "hole_masses_by_direction_mₑ": {"at 10° from [111]": 3.3, "at 29° from the normal to the bc plane": 14, "at 14° from [11−1]": 23}, "hole_density_of_states_mass_mₑ": 6.4, "effective_density_of_valence_states_at_300_K_per_cm3": 4e+20, "valence_top_at": "zone-boundary point k = (0, 0.5, 0)", "distance_to_the_next_valence_band_eV": 0.01}, "ground_state": {"method": "r²SCAN+rVV10", "program": "dft", "energy_above_hull_meV_per_atom": 252, "magnetic_order": "none"}, "notes_on_the_results": {"notes": ["With spin–orbit coupling the conduction bottom is at a point near k = (0, 0.25, 0.08), so the electrons' masses may differ from these.", "The remaining notes are on the crystal's structure and ground state.", "Its volume ends 6% smaller than in the measured structure from which it began. The calculation leaves out thermal and zero-point expansion.", "Another structure of this formula, in space group P-1 too, made of separate C₅H₅NCl and I groups whose atoms are bonded differently, lies 8 meV per atom below the crystal.", "In our tests on crystals of molecules, so narrow a gap in r²SCAN+rVV10 was typically 25 to 40% narrower than HSE06's, which may itself be too narrow."], "on_the_method": {"known_error": "We have no test on crystals of molecules or on bands as narrow as its holes', whose masses depend strongly on the functional, and whose real carriers often hop as small polarons."}}, "run_times": {"this_property": ["r²SCAN+rVV10 single point with band energies, 6 runs (26 atoms, 36 k-points): from 6 s (bands at 1 k-point) to 44 s (bands at 271 k-points) on 16 vCPUs, summing to 2.2 min.", "BoltzTraP2, band interpolation and Boltzmann transport (26 atoms, 6 bands, 615 irreducible k-points): 8 s on 4 vCPUs (AMD EPYC).", "Together these used 36 vCPU-minutes."]}}